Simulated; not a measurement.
{"formula": "FeRhPd2", "space_group": "P4mm", "property": "plasma frequency and Fermi velocity", "method": {"name": "r²SCAN", "program": "The DFT code and BoltzTraP2 26.3.1", "known_error": "In our tests on 28 metals, its plasma frequencies missed the measured ones by 13% in the median and were mostly too high, most of all in the magnets Fe and FeSn, at 1.7 and 2.6 times the measured."}, "notes": ["BoltzTraP2 interpolated the bands from 780 irreducible k-points. The sums over the Fermi surface are at 300 K, without spin–orbit coupling. The plasma frequency is Drude's, unscreened. All electrons are taken to have one mean free path λ, which isn't calculated. Correlations that make electrons heavier are left out.", "These are the figures of the magnetic order that is given, and can change much with that order.", "The remaining notes are on the crystal's structure and ground state.", "r²SCAN puts the magnetic metals Cr, Fe and Co too low in energy beside many of their compounds, so one that has been made can seem unstable, most of all where that element is among its competing phases.", "r²SCAN can give a metal moments that are too large, or that the real one lacks, and can choose the wrong order."], "caution": "The crystal's structure or ground state is in some doubt; see the notes after the results.", "structure": {"cell": {"a": 2.806, "c": 7.24}, "sites": [["Fe", "1a", 0, 0, 0], ["Rh", "1b", 0.5, 0.5, 0.2194], ["Pd", "1a", 0, 0, 0.4884], ["Pd", "1b", 0.5, 0.5, 0.7634]], "relaxed_in": "r²SCAN", "starting_structure": "a calculated one from the Alexandria database"}, "values": {"plasma_frequency_eV": 6.09, "rms_fermi_velocity_1e5_m_per_s": 5.88, "resistivity_times_mean_free_path_1e-16_ohm_m2": 8.84, "lowest_plasma_frequency_eV": 4.73, "highest_plasma_frequency_eV": 6.67, "resistivity_times_mean_free_path_along_best_axis_1e-16_ohm_m2": 7.04, "resistivity_times_mean_free_path_along_worst_axis_1e-16_ohm_m2": 18.1, "spin_polarisation_of_current_percent": 17}, "ground_state": {"method": "r²SCAN", "program": "dft", "energy_above_hull_meV_per_atom": 58, "magnetic_order": "ferromagnetic"}, "notes_on_the_results": {"notes": ["The plasma frequency is 6.67 eV in the ab plane and 4.73 along c, with a root mean square of 6.09.", "The resistivity times λ is 7.04 × 10⁻¹⁶ Ω m² in the ab plane and 18.1 along c, with a harmonic mean of 8.84.", "The mean plasma frequency is 4.66 eV for the majority spin and 3.93 eV for the minority spin, which add in squares. In these sums the two spins have 0.16 and 0.43 states per eV and atom, with root-mean-square velocities of 8.57 and 4.45 × 10⁵ m/s. With one relaxation time, the current's spin polarisation is 17%, in favour of the majority spin.", "The remaining notes are on the crystal's structure and ground state.", "The ground state leaves out spin–orbit coupling, which is strong on Rh, and can change or remove the moments, and with them the order and any gap."]}, "run_times": {"this_property": ["r²SCAN single point with band energies, 5 runs (4 atoms, 3,888 k-points, spin-polarised): from 20 s (bands at 140 k-points) to 31 s (bands at 780 k-points) on 16 vCPUs (AMD EPYC), summing to 2.0 min.", "BoltzTraP2, band interpolation and Boltzmann transport, 3 runs (4 atoms, 16 bands): from 34 s (140 irreducible k-points) to 37 s (780 irreducible k-points) on 4 vCPUs (AMD EPYC), summing to 1.8 min.", "Together these used 39 vCPU-minutes."]}}